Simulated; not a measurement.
{"formula": "Y2Fe2B2C", "space_group": "C2/m", "property": "surface energy and work function", "of": {"face": "(1 0 0)", "termination": "half a plane of FeB, with half a plane of FeB at 0.83 Å and Y at 1.96 Å beneath it as cut"}, "method": {"name": "r²SCAN on a slab", "program": "dft"}, "notes": ["The cut isn't flat, but goes round some atoms.", "The cut breaks 26.3 Y–Fe (2.98 to 3.11 Å), 21.9 Y–B (2.81 to 2.97 Å), 8.8 Y–Y (3.57 Å) and 4.4 Fe–C (1.78 Å) bonds per nm², besides 4.4 Y–B (3.26 Å) contacts, for the two new faces together.", "The slab is bare and stoichiometric. A learned potential (PET-OMat) chose its cut and starting positions, from which r²SCAN relaxed it.", "The remaining notes are on the crystal's structure and ground state.", "r²SCAN puts the magnetic metals Cr, Fe and Co too low in energy beside many of their compounds, so one that has been made can seem unstable, most of all where that element is among its competing phases."], "caution": "Some of these results are doubtful; see the notes after them.", "values": {"surface_energy_J_per_m2": null, "work_function_eV": null}, "structure": {"cell": {"a": 10.178, "b": 3.564, "c": 6.401, "beta": 126.37}, "sites": [["Y", "4i", 0.4385, 0, 0.6866], ["Fe", "4i", 0.2029, 0, 0.0931], ["B", "4i", 0.1962, 0, 0.7683], ["C", "2a", 0, 0, 0]], "relaxed_in": "r²SCAN", "starting_structure": "a calculated one, made by putting other elements into a structure from the Materials Project or the Crystallography Open Database and relaxing it with the learned potential PET-OMat", "slab": {"atoms": 42, "thickness_A": 12.3, "surface_cell": {"a": 3.56, "b": 12.8, "gamma": 90.0}}}, "ground_state": {"method": "r²SCAN", "program": "dft", "energy_above_hull_meV_per_atom": 45, "magnetic_order": "antiferromagnetic"}, "notes_on_the_results": {"notes": ["The slab, or the cell that it's set against, may not have kept the crystal's state of spins and orbitals. So its figures are unreliable, and none is given as a value.", "The remaining notes are on the crystal's structure and ground state.", "DFT often gives a metal weak moments that the real one lacks, so this one's may not be real."], "on_the_method": {"known_error": "None applies, since it gives no value."}}, "run_times": {"this_property": ["The learned potential PET-OMat, first guess at the structure, which DFT may not use (14 atoms): 7 s on 4 vCPUs (AMD EPYC).", "The learned potential PET-OMat, screening and relaxations of candidate slabs, 3 runs (at most 96 atoms): from 34 s (1 face) to 4.8 min (14 faces) on 16 vCPUs, summing to 6.5 min.", "r²SCAN relaxation in a fixed cell, 3 runs (spin-polarised, cell with vacuum): from 64 s (28 atoms, 121 k-points, 5 steps) to 8.3 min (42 atoms, 33 k-points, 6 steps) on 16 vCPUs, summing to 12 min.", "r²SCAN single point, 6 runs (spin-polarised): from 56 s (14 atoms, 1,792 k-points) to 7.5 min (42 atoms, 80 k-points, cell with vacuum) on 16 vCPUs, summing to 18 min.", "Together these used 9.6 vCPU-hours.", "These runs were for 3 cuts of its faces together."]}}